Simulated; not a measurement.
{"formula": "RuIr5Ga6", "space_group": "Immm", "property": "optical response and colour of a metal", "method": {"name": "r²SCAN", "program": "dft", "known_error": "In our tests on 21 metals, its reflectance near 633 nm missed the measured one by 4 percentage points in the median, but by 19 to 28 in copper, TiN and AuAl₂, and in an earlier test by 38 in VN."}, "notes": ["The spectrum is that of independent particles, without local fields or spin–orbit coupling. The free electrons' damping isn't calculated, but taken as 0.1 eV. The transitions between bands are smeared by 0.1 eV, and their lifetimes, which would smooth peaks and dips, are left out.", "A reflectance is a flat surface's at normal incidence, and the colour is that of its mirror reflection in daylight. They and ε are means over polarisations. The film is free-standing and has that mean ε, and the sunlight is AM1.5G. The sphere is far smaller than the wavelength, and a value for a range is a mean over photon energy.", "The lowest plasmon is taken as the first energy at which ε₁ rises through zero with an ε₂ under 2, or under 5 if that zero is sharp. The strongest peak of energy loss can lie far higher. Over 8 eV ε₁ often grazes zero, so the plasmon can be many eV wide, and another zero could have counted. Its energy hasn't been tested against measurement."], "structure": {"cell": {"a": 4.265, "b": 6.036, "c": 12.8}, "sites": [["Ru", "2a", 0, 0, 0], ["Ir", "2d", 0.5, 0, 0.5], ["Ir", "4i", 0, 0, 0.3335], ["Ir", "4j", 0.5, 0, 0.1693], ["Ga", "4h", 0, 0.2546, 0.5], ["Ga", "8l", 0, 0.2476, 0.1648]], "relaxed_in": "r²SCAN", "starting_structure": "a calculated one from the Alexandria database"}, "values": {"unscreened_plasma_energy_of_free_electrons_eV": 5.36, "least_unscreened_plasma_energy_over_polarisations_eV": 5.31, "polarisation_of_plasmon_and_onset": "none, as they are those of the mean ε", "lowest_plasmon_eV": 19.82, "interband_onset_eV": null, "reflectance_percent": {"450 nm": 44, "550 nm": 46, "633 nm": 47, "650 nm": 48}, "permittivity_at_633_nm": {"ε1": 3.4, "ε2": 16}, "interband_ε2": {"0.5 eV": 14, "0.75 eV": 17, "1 eV": 17, "1.25 eV": 20, "1.5 eV": 19, "2 eV": 16, "3 eV": 13, "5 eV": 7.0}, "colour_CIELAB": {"L*": 74, "a*": 1, "b*": 2, "C*": 2}, "sunlight_absorbed_by_an_opaque_piece_percent": 47, "daylight_through_a_10_nm_film_percent": 28, "width_of_hyperbolic_range_eV": 0.0, "absorption_of_a_small_sphere_in_water_um2_per_um3": {"400 to 700 nm": 14, "700 to 1350 nm": 6.8}, "mean_interband_ε2_from_800_to_2500_nm": 18}, "ground_state": {"method": "r²SCAN", "program": "dft", "energy_above_hull_meV_per_atom": 0, "magnetic_order": "none"}, "notes_on_the_results": {"notes": ["The free electrons' plasma energy is 5.36 eV (5.4 along a, 5.3 along b and 5.3 along c). The mean ε₁ first rises through zero at 1.14 eV, but with an ε₂ of 20 that is too damped to count as a plasmon. The lowest zero that is sharp, or has little loss, is the plasmon at 19.82 eV.", "Up to 8 eV, the mean ε₂ of the transitions between bands has local peaks of 21 at 1.4 eV and 15 at 3.8 eV. It is already over 1 at 0.3 eV, the lowest energy that is looked at, so no onset is given. A clear window, in which it stays under 1 just above the plasmon, is looked for only where the plasmon lies under 5 eV.", "The absorption of a small sphere of it in water has no strong, clear peak between 0.5 and 5 eV, but rises to 57 μm² per μm³ by 5 eV. The sphere's plasmon needs ε₁ near −3.5 and a small ε₂.", "From 4.24 eV to 4.31 eV, ε₁ is negative for one polarisation and positive for another. But to count as hyperbolic it has to be larger in size than ε₂ in both, and no such range is 0.05 eV wide. Within that stretch it comes nearest at 4.28 eV, where ε is −0.15 + 12i along a, −0.29 + 12i along b and 0.26 + 12i along c."]}, "run_times": {"this_property": ["r²SCAN single point with independent-particle optics (12 atoms, 360 k-points, 180-point k-mesh for the optics, 172 bands, k·p interpolation between the k-points): 4.7 min on 4 vCPUs (Intel Xeon)."]}}